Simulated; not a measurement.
{"title": "Diffusion of Bi through NiAl, by Al vacancies", "series": ["Bi in intermetallic compounds, on a host atom's site", "Guests in NiAl, on the Al site"], "method": "Plane-wave PAW DFT in our DFT code, in a neutral periodic cell of the ideal crystal, of fixed size, at 0 K, with no zero-point energy or spin–orbit coupling. The learned potential PET-OMat-S 1.0 proposed starting structures, and gives none of the values. r²SCAN relaxed them with quicker settings: a 2×2×2 k-mesh, a smearing of 0.2 eV, coarser grids, larger cores for a host's late metals, and plane waves that fade out around 390 eV. r²SCAN's energies are single points at those structures, on a 6×6×6 mesh (interpolated from a coarser one) with that cutoff at 510 eV and a search for lower electronic and magnetic states, and are extrapolated from a smearing of 0.1 eV to none. PBEsol, RPBE and optB86b-vdW gave single points on the coarse mesh, with spin only where r²SCAN has moments and with those structures stretched to each one's own lattice, and take r²SCAN's correction for the mesh.", "search": "The potential found 11 forms and tried 61 paths between them. r²SCAN then made 16 relaxations, screened the saddles that could matter by single points, and made 3 climbing-image elastic bands, from bent starts. No saddle's vibrations were calculated. The search allows one vacancy, within 5.2 Å of the guest, and at most one host atom on a wrong site, so it leaves out clusters of vacancies. This is diffusion through the perfect lattice, while in a real film grain boundaries are often much faster.", "definitions": "The migration barrier is the highest saddle of the lowest path found on which the guest can travel without end, over the defect's lowest form. The pair has to travel as a whole, so the vacancy must also get round the guest, or leave it and come back. A binding energy is positive where the two attract. The activation energies are the highest saddle over the lone guest on its site, with and without the cost of making the vacancy, and hold at low temperature while few guests are paired. But where a vacancy costs less than the binding energy, most guests on these sites are paired in equilibrium, so the one with equilibrium vacancies counts from the pair, and equals the migration barrier. Clusters aren't allowed for. A guest that prefers another sort of site has to pay that difference too. A removed host atom goes to a reservoir at either of two limits. Each is where the host meets that pure element (face-centred cubic Ni; face-centred cubic Al) or, if that comes first, where the other element's vacancies cost nothing. Each method has its own limits, which are named as in r²SCAN. These are outer bounds, which ignore antisites, the host's other compounds and any that the guest would form. A relaxation volume is by how much the defect would swell a free crystal, and directions are on the conventional cell's three axes.", "known_errors": "Against measurements, the main method's activation energies with equilibrium vacancies, taken at a pure element's chemical potential or midway between the two and not at these records' narrower limits, were 51% off on average (2.25 eV, and at worst 101% too high, for Mo in MoSi₂) for 10 cases in TiC, ZrC, NbC, NiAl, MoSi₂, TiSi₂, CoSi₂ and TiN, and 9 were too high. That misses our mark for the values. The other functionals erred alike. The cell's size and the search's limits explain a part. The rest, which wasn't tested, is probably that real samples are off stoichiometry, and diffuse by clusters of defects or along boundaries. So diffusion in a real film may be many decades faster. The barrier wasn't checked apart from the other terms. In tests, a final mesh 1.6 times as dense moved 9 barriers by 0.01 eV on average (0.4% of their size, and 0.03 eV at most), and 21 vacancies' formation energies by 0.03 eV on average (1.4% of their size, and 0.13 eV at most). Cells of twice the size moved 14 barriers by 0.09 eV on average (3.0% of their size, and 0.39 eV at most), and 12 vacancies' formation energies by 0.07 eV on average (2.3% of their size, and 0.29 eV at most). VASP in our DFT code's place moved 7 barriers by 0.01 eV on average (0.3% of their size, and 0.02 eV at most), and 4 vacancies' formation energies by 0.01 eV on average (0.3% of their size, and 0.02 eV at most). The search can miss a lower path or form. Of 53 routes that a test searched again, twice as hard and with other potentials, 4 ended with a saddle or a resting form over 0.1 eV lower, and 2 with one that much higher, by up to 23% of the barrier. Binding energies are less sure in proportion. The denser mesh moved 7 of them by 0.03 eV on average (9% of their size, and 0.06 eV at most), and the larger cells moved 10 by 0.04 eV (10%, and 0.14 eV at most).", "doubts": ["Some of these results are doubtful; see the notes after them."], "host": {"name": "NiAl", "structure": "CsCl type", "space_group": "Pm-3m (221)", "r²SCAN lattice constants, Å": [2.864, 2.864, 2.864], "r²SCAN bulk modulus, GPa": 176, "supercell": "108 sites, at least 12.15 Å from their images", "formation energy, eV per atom": {"r²SCAN": -0.67, "PBEsol": -0.67, "RPBE": -0.64, "optB86b-vdW": -0.66}, "r²SCAN mean Bader charges, e": {"Ni": -1.94, "Al": 1.94}, "r²SCAN chemical potentials, in eV from the pure elements'": {"Ni-rich": {"Ni": 0.0, "Al": -1.35}, "Al-rich (where Ni vacancies cost nothing)": {"Ni": -1.06, "Al": -0.29}}}, "values": {"migration barrier, eV": {"r²SCAN": 2.59, "PBEsol": 2.46, "RPBE": 2.19, "optB86b-vdW": 2.28}, "vacancy's formation energy, eV": {"against pure Al": {"r²SCAN": 2.3, "PBEsol": 2.22, "RPBE": 2.09, "optB86b-vdW": 2.13}, "Ni-rich": {"r²SCAN": 0.96, "PBEsol": 0.88, "RPBE": 0.81, "optB86b-vdW": 0.82}, "Al-rich (where Ni vacancies cost nothing)": {"r²SCAN": 2.01, "PBEsol": 2.0, "RPBE": 1.86, "optB86b-vdW": 1.88}}, "activation energy with equilibrium vacancies, eV": {"Ni-rich": {"r²SCAN": 2.59, "PBEsol": 2.46, "RPBE": 2.19, "optB86b-vdW": 2.28}, "Al-rich (where Ni vacancies cost nothing)": {"r²SCAN": 3.6, "PBEsol": 3.52, "RPBE": 3.13, "optB86b-vdW": 3.22}}, "the lone vacancy": "It rebuilds itself, which gains 0.47 eV in r²SCAN with the quicker settings. Empty or shared site: Ni. An atom of Ni stands on a site of Al.", "binding energy of the lowest pair, eV": {"r²SCAN": 1.0, "PBEsol": 0.94, "RPBE": 0.91, "optB86b-vdW": 0.94}, "activation energy at a fixed concentration of vacancies, eV": {"r²SCAN": 1.59, "PBEsol": 1.52, "RPBE": 1.28, "optB86b-vdW": 1.34}, "the path's highest hop that moves the guest": {"in which": "the guest moves 2.28 Å", "its top over the lowest pair, eV": {"r²SCAN": 1.3, "PBEsol": 1.23, "RPBE": 0.99, "optB86b-vdW": 1.09}}, "directions": "That barrier is for travel in all three dimensions.", "agreement": "r²SCAN, PBEsol, RPBE and optB86b-vdW put the migration barrier from 2.19 to 2.59 eV, a spread of 15% of r²SCAN's value."}, "rates": {"about": "Each is log₁₀ of a rate in s⁻¹, as ν exp(−E/kT) with that functional's energy. ν is 6.4 THz, the frequency in a sine-shaped well of the limiting hop's r²SCAN height, length and mass. That leaves out the entropy and the number of equivalent hops, which can add two or more decades, and an error of 0.1 eV is 0.75 decades at 400 °C.", "one pair's passages over the highest saddle": {"100 °C": {"r²SCAN": -22.2, "PBEsol": -20.4, "RPBE": -16.8, "optB86b-vdW": -18.0}, "400 °C": {"r²SCAN": -6.6, "PBEsol": -5.6, "RPBE": -3.6, "optB86b-vdW": -4.3}, "800 °C": {"r²SCAN": 0.6, "PBEsol": 1.2, "RPBE": 2.5, "optB86b-vdW": 2.1}}}, "the lowest form, in r²SCAN": {"form": "The guest is on a site of Al, 0.34 Å from its centre. Empty or shared site: Ni (2.2 Å from the guest). An atom of Ni (2.6 Å from the guest) stands on a site of Al.", "guest's nearest atoms' distances, Å": {"Ni": [2.55, 2.55, 2.61, 2.62, 2.64, 2.71, 2.71, 2.78], "Al": [2.87, 2.87, 3.07, 3.07, 3.18]}, "guest's Bader charge, e": -0.06, "guest's Bader volume, Å³": 20.6, "guest's moment, μB": 0.0, "relaxation volume, Å³": 4.8, "atoms around the guest (x y z from it, Å)": "Ni 1.73 -1.44 1.19; Ni -1.44 1.73 1.19; Ni -1.35 -1.34 -1.79; Ni 1.66 1.66 1.16; Ni 0.12 0.12 2.63; Ni 1.60 -1.33 -1.74; Ni -1.33 1.60 -1.74; Ni 1.56 1.56 -1.69; Al 0.15 -2.84 -0.30; Al -2.85 0.16 -0.30; Al 3.05 0.13 -0.28; Al 0.13 3.06 -0.28; Al 0.13 0.14 -3.18"}, "the highest saddle, in r²SCAN": {"on a hop in which": "an atom of Al moves 2.83 Å", "that atom's nearest atoms' distances, Å": {"Ni": [2.26, 2.26, 2.33, 2.33]}, "guest's nearest atoms' distances, Å": {"Ni": [2.56, 2.56, 2.58, 2.58, 2.63, 2.64, 2.65, 2.65], "Al": [2.93, 2.95, 2.98, 2.98, 3.03, 3.06]}, "guest's Bader charge, e": -0.08, "guest's Bader volume, Å³": 19.5, "guest's moment, μB": 0.0, "relaxation volume, Å³": 12.2, "atoms around the guest (x y z from it, Å)": "Ni -1.53 1.56 1.35; Ni -1.53 -1.56 1.35; Ni 1.52 -1.70 1.21; Ni 1.52 1.70 1.22; Ni 1.49 1.49 -1.58; Ni 1.49 -1.49 -1.58; Ni -1.51 1.47 -1.61; Ni -1.51 -1.47 -1.61; Al 2.93 0.00 -0.06; Al -2.94 0.00 -0.12; Al -0.03 2.97 -0.14; Al -0.03 -2.98 -0.14; Al 0.00 0.00 -3.03; Al 1.24 0.00 2.79"}, "path": {"about": "Energies here are r²SCAN's with the quicker settings, over form A, which is the lowest with the final ones. These hops can be repeated without end, and each round advances the guest by 1.65 Å along [1 -1 -1] on average.", "forms": {"A": {"energy, eV": 0.0, "form": "The guest is on a site of Al, 0.34 Å from its centre. Empty or shared site: Ni (2.2 Å from the guest). An atom of Ni (2.6 Å from the guest) stands on a site of Al."}, "B": {"energy, eV": 0.77, "form": "The guest is on a site of Al, 0.29 Å from its centre. Empty site: Al (2.6 Å from the guest)."}, "C": {"energy, eV": 1.44, "form": "The guest is on a site of Al, 0.02 Å from its centre. Empty site: Al (4.0 Å from the guest)."}}, "hops": [{"from": "A", "to": "B", "in which": "an atom of Ni moves 2.68 Å", "top, eV": 1.49}, {"from": "B", "to": "C", "in which": "an atom of Al moves 2.83 Å", "top, eV": 2.6}, {"from": "C", "to": "B", "in which": "an atom of Al moves 2.83 Å", "top, eV": 2.6}, {"from": "B", "to": "B", "in which": "the guest moves 2.28 Å", "top, eV": 1.28}, {"from": "B", "to": "A", "in which": "an atom of Ni moves 2.68 Å", "top, eV": 1.49}]}, "notes_on_the_results": {"doubts": ["A host atom's hop limits the path, and atoms can take wrong sites well under its top. Cycles with two host atoms on wrong sites weren't tried, so the barrier is an upper bound."]}, "run_times": ["r²SCAN relaxation of the perfect supercell, in our DFT code (108 atoms): 32 s on 16 vCPUs (AMD EPYC).", "r²SCAN single points at the full cutoff, on the fine mesh with a search for lower electronic states, and on the coarse mesh, in our DFT code, 2 runs (107 to 108 atoms): 1,017 to 1,209 s each on 16 vCPUs (AMD EPYC).", "single points in PBEsol, RPBE, optB86b-vdW, in our DFT code, 2 runs (107 to 108 atoms): 93 to 97 s each on 8 vCPUs (AMD EPYC).", "relaxations of a reference crystal or molecule in each functional, in our DFT code, 8 runs (1 to 6 atoms): 6 to 62 s each on 8 vCPUs (AMD EPYC, Intel Xeon).", "a search for forms and paths with the learned potential PET-OMat-S 1.0, which only proposes structures (107 atoms): 716 s on 8 vCPUs (AMD EPYC).", "a stretch of the search for the lowest path, which is many r²SCAN relaxations and elastic bands, in our DFT code (107 atoms): 67 s on one H100.", "r²SCAN single points at the full cutoff, on the fine mesh with a search for lower electronic states, and on the coarse mesh, in our DFT code, 4 runs (107 to 108 atoms): 53 to 58 s each on one H100.", "single points in PBEsol, RPBE, optB86b-vdW, in our DFT code, 2 runs (107 to 108 atoms): 10 to 18 s each on one H100.", "a search for single sites' forms with the learned potential PET-OMat-S 1.0, which only proposes structures, 2 runs (107 to 108 atoms): 57 to 195 s each on 4 vCPUs (AMD EPYC).", "r²SCAN relaxations of one site, in our DFT code, 2 runs (107 to 108 atoms): 48 to 54 s each on 8 vCPUs (AMD EPYC, AMD EPYC 9755)."]}